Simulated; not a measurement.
{"film": "amorphous In–Zn oxide (In:Zn = 1:5)", "defect": "one H in an oxygen vacancy", "method": "Plane-wave PAW DFT in VASP 6.6.1, with the potentials In_d, Ga_d_GW, Zn, O and H, at 450 eV, in a periodic amorphous cell of about 72 metal atoms, made self-consistent at the one k-point (¼, ¼, ¼). Each run begins with a rough one in PBEsol, which in a charged cell gives a BRMIX warning, as it starts from neutral atoms. Every run is a single point at a structure that r²SCAN relaxed in our DFT code, in a cell that a learned potential had quenched. A defect's structure is a minimum from a search about one site. It needn't be the lowest there, nor its charge the stable one. The cell has one defect for about 100 O, and a uniform background cancels any charge. Its O are matched to the perfect film's by the least movement, which also names any vacant site, and a distance from the defect is from the nearest of that site and its H. r²SCAN and LAK are meta-GGAs, and HSE06 is a screened hybrid. A shift is a core electron's binding energy, as XPS sees it, less its element's mean in the perfect cell. An initial-state shift has no hole, and is that of the depth of r²SCAN's 1s level, for the metals too. A shift with the hole comes from the cost in total energy of taking an electron from one atom's O 1s, In 3d, Ga 2p or Zn 2p shell and out of the cell, while the valence electrons relax, without spin, and the atoms and the other core electrons are held. That cost less the 1s level's depth is set against its mean over eight O, or two atoms of that metal, drawn at random from the perfect cell, and the difference is added to the initial-state shift. A defect's cell is aligned with the perfect one on the levels of the half of the atoms that lie furthest from the defect. The atoms described are any hydroxyl's O, the nearest metal to any H on metal and, where electrons are trapped, the nearby metal or pair of metals whose spheres gain most s electrons in r²SCAN. Beside an H, those must also match the metals that hold the electrons in our DFT code. If that leaves no O or no metal, the most changed one is added, which is that within 4 Å whose 1s level the defect moves most, up or down. In, Ga and Zn count as bonded to O within 2.65, 2.35 and 2.5 Å, and to H within 2.45, 2.2 and 2.25, and H to O within 1.3.", "film's_making": "The film is modelled by 6 cubic, periodic and stoichiometric cells of 150 atoms, with no surface and no hydrogen of their own. A learned potential cooled each from a melt, at 30 K/ps from 1,900 to 700 K, at no pressure. Most compositions were cooled more slowly, but those like this one then tend to crystallise. 2 more of this film's cells were dropped for beginning to crystallise. r²SCAN relaxed the cells to zero pressure, though a cube keeps a shear stress of about 1 GPa, and aged them: it put a vacancy (neutral, and +2) or a proton at each O, or a hydride beside each metal atom, relaxed, undid that and relaxed again, and kept any form that was over 0.04 eV lower with no O–O or metal–metal bond. A wider search can still find lower ones. A sputtered or ALD film isn't made so, and its structure may differ.", "known_errors": "An initial-state shift can have the wrong sign beside a defect: in our first 450 or so defects, r²SCAN's hole added 0.4 to 1.0 eV at a hydroxyl, and took 0.3 to 1.0 eV from a metal with trapped electrons, 0.2 ± 0.1 from a hydride's metal and 0.1 ± 0.2 from an O beside a vacancy. Beside a charged defect that was alone, with no free carriers, the shifts would be roughly 0.2 eV higher for each positive charge and lower for each negative one, which can be 100% of them, and that isn't added. The few drawn atoms leave the zero of the shifts with a hole unsure by about 0.04 eV, or 8% of a shift of 0.5 eV. In five defects' cells, a cutoff of 600 eV or four k-points moved r²SCAN's shifts by at most 0.01 eV, or 2% of their mean size. Between gases, such shifts were within about 5% of those of PySCF with all electrons, though each metal had only two or three gases. No larger cell was tried, and no second code has repeated a film.", "lab_check": "Against hydroxyls' measured O 1s shifts in eight crystalline hydroxides and oxyhydroxides, r²SCAN's were 14% (0.16 eV) off on average, mostly too small, which passes our bar of 25%. LAK's and HSE06's were 12% off. In amorphous InGaZnO₄, ZnGa₂O₄ and ZnAl₂O₄, seven separations of O 1s from a metal's line, less the same in that metal's own oxide, were 92% (0.23 eV) off in r²SCAN, which misses that bar, though the sources themselves scatter by 0.1 to 0.3 eV. The shifts of metal–metal bonds in GaSe and InSe had the right sign and were 33% too small, but are too few for a test. No shift at a vacancy or a hydride was checked.", "series": "XPS shifts: single H atoms in oxygen vacancies in amorphous In–Zn oxide (In:Zn = 1:5)", "cell": {"name": "cell 4, site 113", "atoms_with_no_defect": "In12 Zn60 O78", "side_Å": 12.29, "film's_density_g/cm³": 5.92}, "charge": "+1", "hydrogen_is": "H on metal", "metals_about_the_vacant_site_in_the_perfect_film": "Zn4", "atoms_within_4_Å_of_the_defect_or_described_below,_by_their_numbers_in_this_cell,_xyz_in_Å": "the vacant site: -0.14 -0.20 0.19; H 149: 0.00 0.00 0.00; Zn 34: 1.42 0.57 0.88; Zn 46: -0.01 -0.25 -1.77; Zn 70: -1.50 1.25 -0.27; Zn 39: -2.18 -1.40 1.14; O 112: -2.72 -0.29 -0.33; O 128: -1.15 1.49 -2.13; O 100: -0.78 -2.76 1.25; O 130: 1.45 2.45 0.27; O 124: 0.99 0.51 2.76; O 73: -1.64 -0.24 2.71; O 145: 1.62 0.38 -2.45; O 108: 2.84 -0.70 0.50; O 137: -0.97 -1.89 -2.12; In 2: 0.09 -1.46 2.92; O 102: -1.58 2.48 1.15; Zn 31: 2.28 1.84 -1.37; Zn 63: -0.58 -3.38 -0.88; In 10: -0.85 1.82 3.08; Zn 40: 2.60 -2.52 -0.69; Zn 69: -2.94 -1.56 -1.87", "atoms": [{"line": "O 1s of atom 112", "is": "the most changed O within 4 Å", "neighbours_(and_how_many_O_each_metal_has)": "Zn at 1.91 Å (4 O), Zn at 1.92 Å (4 O), Zn at 1.95 Å (3 O), Zn at 2.01 Å (4 O)", "from_the_defect_Å": 2.63, "in_the_perfect_film": "Zn at 1.88 Å (4 O), Zn at 1.94 Å (5 O), Zn at 1.98 Å (4 O), Zn at 2.01 Å (4 O)", "moved_from_there_Å": 0.21, "initial-state_shift_in_r²SCAN_eV": 0.23, "of_which_the_change_from_the_perfect_film_eV": 0.4, "shift_with_the_hole_eV": {"r²SCAN": 0.34, "LAK": 0.34, "HSE06": 0.35}}, {"line": "Zn 2p of atom 34", "is": "the nearest metal to an H on metal", "neighbours": "O at 1.92, 1.95 and 1.98 Å; H at 1.76 Å; nearest metal Zn at 2.73 Å", "from_the_defect_Å": 1.76, "in_the_perfect_film": "O at 1.93, 1.94, 1.97 and 2.01 Å; nearest metal Zn at 2.73 Å", "moved_from_there_Å": 0.06, "initial-state_shift_in_r²SCAN_eV": 0.67, "of_which_the_change_from_the_perfect_film_eV": 0.88, "shift_with_the_hole_eV": {"r²SCAN": 0.36, "LAK": 0.34, "HSE06": 0.41}}], "other_atoms_within_4_Å": {"columns": "the atom (and its neighbours), its distance from the defect in Å, its initial-state shift in r²SCAN, and the change in that from the perfect film, in eV", "rows": ["Zn 46 (3 O and 1 H, was 4 O) 1.78 0.77 0.72", "Zn 70 (3 O and 1 H, was 4 O) 1.97 0.65 0.75", "Zn 39 (4 O, was 5 O) 2.55 0.40 0.39", "O 128 (Zn4) 2.84 -0.09 0.26", "O 100 (In2Zn2) 2.85 0.83 0.26", "O 130 (Zn4) 2.86 0.32 0.04", "O 124 (In2Zn2) 2.90 0.18 0.23", "O 73 (In2Zn2) 2.93 0.13 0.17", "O 145 (InZn3) 2.96 -0.04 -0.01", "O 108 (Zn4) 2.97 0.17 0.10", "O 137 (Zn4) 2.97 0.51 0.18", "In 2 (5 O) 3.02 0.31 0.01", "O 102 (InZn3) 3.15 0.36 0.12", "Zn 31 (4 O) 3.24 0.10 -0.03", "Zn 63 (4 O) 3.39 0.05 -0.17", "In 10 (6 O) 3.60 -0.23 0.04", "Zn 40 (4 O) 3.69 0.13 -0.08", "Zn 69 (4 O) 3.73 -0.06 0.10"]}, "initial-state_shifts_in_r²SCAN_of_the_cell's_77_O": {"mean_change_from_the_perfect_film_of_the_10_within_4_Å_eV": 0.18, "greatest_eV": {"here": 0.83, "at_the_same_sites_in_the_perfect_film": 0.67}, "number_over_+0.8_eV": {"here": 1, "at_the_same_sites_in_the_perfect_film": 0}}, "rough_addition_to_the_shifts_beside_the_defect_if_it_were_alone,_with_no_background_or_free_carriers,_as_a_point_charge_in_the_film's_calculated_static_permittivity_eV": 0.23, "mean_seconds_for_one_hole_on_16_vCPUs,_with_the_last_two_starting_from_r²SCAN's_orbitals": {"the start in PBEsol": 146, "r²SCAN": 278, "LAK": 471, "HSE06": 1867}, "run_times": ["r²SCAN ground state, with core levels and field gradients, in VASP, 2 runs (150 atoms): 481 to 612 s each on 16 vCPUs (AMD EPYC).", "single points with a core hole in r²SCAN, then LAK, then HSE06, in VASP, 2 runs (150 atoms): 2,307 to 3,221 s each on 16 vCPUs (AMD EPYC).", "LAK ground state, with core levels and field gradients, in VASP (150 atoms): 460 s on 16 vCPUs (AMD EPYC).", "HSE06 ground state, with core levels and field gradients, in VASP (150 atoms): 2,355 s on 16 vCPUs (AMD EPYC)."]}